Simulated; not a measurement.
{"formula": "Pt2SnS6", "space_group": "C2/m", "property": "point defect", "of": {"defect": "S vacancy", "site": ["S", "4i", 0.3257, 0, 0.9016]}, "method": {"name": "r²SCAN+rVV10 supercell at one k-point, searched from several starting structures in PBEsol, corrected for its size, and set against HSE06's band edges", "program": "VASP 6.6.1, with our DFT code for the band edges and the permittivity, and pydefect 0.10.1 for the correction", "known_error": "Seven anion vacancies' levels were 0.6 eV from measured ones on average; formation energies were 0.5 eV off for Schottky and Frenkel pairs, nearly all in halides, and a like calculation of neutral oxygen vacancies was 0.8 eV off."}, "notes": ["Charges from +2 to −2 were calculated, in a supercell of 54 atoms whose images lie 10.7 Å apart. There, at one mean-value k-point, away from Γ, VASP relaxed 16 defect structures with PBEsol, and then, with r²SCAN+rVV10, the best at each charge that the defect held. A relaxation stops, often at its first step in the second functional, once it is predicted to gain under 4 meV more in the first or 8 meV in the second, and that gain is counted. One that runs out of steps may have up to 50 meV left. The size correction (after Kumagai and Oba) uses a static permittivity of 6.4 to 16.0 by axis. Of three sites it is on the one that is lowest at a charge of +2, by 0.42 and 0.46 eV in PBEsol. Its other charges were started only there, and on another site its levels may differ.", "The remaining notes are on the crystal's structure and ground state.", "The gap in r²SCAN+rVV10 is typically 20 to 30% too narrow, by our tests."], "caution": "Some of these results are doubtful; see the notes after them.", "values": {"host_band_gap_eV": 1.93, "stable_charges": [2, 1, 0, -1], "further_charges_may_be_stable": true, "transition_levels": [{"charges": "+2/+1", "above_valence_band_eV": 0.13, "below_conduction_band_eV": 1.79}, {"charges": "+1/0", "above_valence_band_eV": 1.18, "below_conduction_band_eV": 0.75}, {"charges": "0/-1", "above_valence_band_eV": 1.66, "below_conduction_band_eV": 0.27}], "formation_energy_with_fermi_level_at_valence_band_top_eV": {"+2": 0.97, "+1": 1.11, "0": 2.29, "-1": 3.94, "-2": 5.91}, "formation_energy_with_fermi_level_in_mid_gap_eV": 2.07, "growth_for_these_energies": {"favours_the_defect": "most", "chemical_potentials_from_elements_at_0_K_eV": {"S": -0.31}, "in_equilibrium_with": ["solid PtSn₂S₆ from our own calculations", "solid PtS from the Materials Project"]}, "opposite_growth": {"chemical_potentials_from_elements_at_0_K_eV": {"S": 0.0}, "in_equilibrium_with": ["elemental S"], "adds_to_formation_energy_eV": 0.31}, "unpaired_electrons": {"+2": 0, "+1": 1, "0": 0, "-1": 1}, "capture_of_a_carrier": {"charge_before": 0, "captures": "hole", "zero_phonon_line_eV": 1.18, "relaxation_energy_eV": 0.35, "mean_phonon_energy_meV": 16, "huang_rhys_factor": 21.6, "classical_barrier_to_nonradiative_capture_eV": 0.49, "emission_peak_if_radiative_eV": 0.83, "emission_width_at_300_K_eV": 0.32}}, "structure": {"cell": {"a": 11.417, "b": 3.579, "c": 9.937, "beta": 113.78}, "sites": [["Pt", "4i", 0.3312, 0, 0.6641], ["Sn", "2a", 0, 0, 0], ["S", "4i", 0.0165, 0, 0.2647], ["S", "4i", 0.3206, 0, 0.42], ["S", "4i", 0.3257, 0, 0.9016]], "relaxed_in": "r²SCAN+rVV10", "starting_structure": "a calculated one from the Alexandria database"}, "ground_state": {"method": "r²SCAN+rVV10", "program": "our DFT code", "energy_above_hull_meV_per_atom": 0, "magnetic_order": "none"}, "notes_on_the_results": {"notes": ["Aligned by the mean electrostatic potential, HSE06's valence-band top lies 0.27 eV below r²SCAN+rVV10's, and its conduction-band bottom 0.26 eV above r²SCAN+rVV10's, whose gap is 1.40 eV with the supercell's settings. These values leave out spin–orbit coupling, which widens the ground state's gap by 0.02 eV. Unless it is said below, a deep level stays put while those edges move, so its depth changes by that edge's shift.", "At a charge of +2, its nearest Pt (at first 2.39 Å away) moves about 0.1 Å outwards, and its 2 nearest Sn (at first 2.56 Å away) move about 0.2 Å outwards. At a charge of +1, with one unpaired electron and 81% of the atoms' spin on one Pt and one S, its nearest Pt (at first 2.39 Å away) moves about 0.05 Å outwards, and its 2 nearest Sn (at first 2.56 Å away) move about 0.2 Å outwards. At a charge of 0, its nearest Pt (at first 2.39 Å away) moves about 0.05 Å inwards, and its 2 nearest Sn (at first 2.56 Å away) move by up to 0.2 Å outwards and 0.1 Å inwards. At a charge of −1, with one unpaired electron and 64% of the atoms' spin on one Pt and one S, its nearest Pt (at first 2.39 Å away) moves by under 0.05 Å on average, and its 2 nearest Sn (at first 2.56 Å away) move by up to 0.3 Å outwards and 0.6 Å inwards.", "At a charge of −2 it or the atoms near it can rearrange, but the best such structure that was found misses being stable by 0.04 eV where it comes nearest: its nearest Pt (at first 2.39 Å away) moves about 0.05 Å outwards, and its 2 nearest Sn (at first 2.56 Å away) move about 0.25 Å inwards.", "At a charge of 0 the defect can capture a hole from the valence-band top, which frees 1.18 eV. The atoms then move, by 4.7 amu^½ Å in mass-weighted distance, and give 0.35 eV to phonons, so the emission peaks at 0.83 eV. Of that relaxation, 0.03 eV is the correction for the cell's size, mostly for the ions' polarisation beyond it. The motion and its forces are only those within the cell. By the forces that set off that motion, the phonons' mean energy is 16 meV, and so the Huang–Rhys factor is 22. That makes the band 0.18 eV wide at half its height in the cold, and 0.32 eV at 300 K. The two states' parabolas cross 0.49 eV up, which is the classical barrier to capture without light. Any error in HSE06's gap passes into these energies. Stiff modes rule the phonons' mean energy, so the Huang–Rhys factor is a lower bound. In our tests in GaN, this method's emission peaks were 0.15 to 0.9 eV too low.", "That near the valence-band top, and at so high a charge, (+2/+1) may not lie in the gap at all, given the error of the correction for the cell's size.", "A separate search, for the crystal's doping limits, found this defect lower, with a formation energy at the valence-band top of 3.11 eV at a charge of −1 and 5.11 eV at −2, though perhaps on another site. So a stable charge or a level may be missing or wrong here.", "The level (+2/+1) lies inside r²SCAN's own valence band, and would leave the gap if it moved with that edge to HSE06's."]}, "run_times": {"this_property": ["Our DFT code, r²SCAN single point, 2 runs (9 atoms): 9 s (54 k-points) and 17 s (240 k-points) on 4 vCPUs (AMD EPYC).", "Our DFT code, r²SCAN single point with band energies, 4 runs (9 atoms, 54 k-points): from 10 s (bands at 15 k-points) to 17 s (bands at 103 k-points) on 4 vCPUs (AMD EPYC), summing to 50 s.", "Our DFT code, HSE06 single point with band energies (9 atoms, 120 k-points, bands at 8 k-points): 2.9 min on 16 vCPUs (Intel Xeon).", "Our DFT code, r²SCAN single point with band energies (9 atoms, 135 k-points, bands at 4 k-points): 14 s on 4 vCPUs (Intel Xeon).", "Our DFT code, r²SCAN DFPT Γ-point phonons, permittivity and Born charges with their ground state (9 atoms, 120 k-points, further k-points of its own for the field's response): 1.8 min on 16 vCPUs (Intel Xeon).", "pydefect, finite-size charge corrections, 18 runs: 2 to 3 s each on 4 vCPUs, summing to 43 s.", "Its runs, timed or not, include those on the perfect crystal, and any on an element, but not those behind its hull of competing phases."]}}